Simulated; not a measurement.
{"material": "amorphous Al₄₅Si₂₈Zr₁₅Sr₁₂ oxide", "family": "silicate glasses and oxynitrides", "design": {"base": "Al", "second": "Zr", "second_percent": 15, "third": "Si", "third_percent": 28, "fourth": "Sr", "fourth_percent": 12, "nitrogen": 0}, "nominal_atomic_percent": {"Al": 16.95, "O": 62.34, "Si": 10.55, "Sr": 4.52, "Zr": 5.65}, "method": "One cell of this glass, which learned potentials quenched from the melt and DFT then relaxed. One cell's values scatter about the glass's. Springs kept the hot anions from pairing. So fast a quench leaves more disorder than a real glass has, and the composition may really crystallise or unmix. VASP then calculated the cells in r²SCAN+rVV10 at one k-point, without spin. A cell counts as relaxed if no force is over 0.15 eV/Å. A learned potential proposes how the ions follow a strain or a field, and directions in which it slides are pinned. That can leave one cell's modulus a fifth too high. The moduli are Voigt's averages, an upper bound. Neighbours are counted within 1.32 times the cation's usual distance to its three nearest anions, and their means are over the cations. The mean bond length averages each kind of bond's median. The formation energy is from the elements' crystals and molecules, whose runs had their own cutoff and k-meshes, with no correction. The electrons' responses are plain r²SCAN's. The spectrum is of independent electrons on a finer mesh, with the empty bands raised by HSE06's shift. Tauc's line is fitted where α is 30,000 to 200,000 per cm, and no gap is given where it ends well below the cells' lowest transitions. The index is at 633 nm, from ε∞ in a finite field, with that spectrum's dispersion.", "check_against_measurements": {"summary": "Against measurements on dense films and bulk glasses of oxides and oxynitrides, this method's mean error, and its root-mean-square error in a change, were: density 1% low and 5% (45 cases); Young's modulus 18% low and 21% (29 cases); index 1% high and 3% (34 cases); dielectric constant κ 3% low and 37% (76 cases); Tauc gap 13% low and 23% (31 cases, and 1 with no value). Over amorphous materials of all sorts, they were 1% high and 2% for 50 bond lengths, and 1% high and 13% for 53 coordination numbers. No formation energy or thermal conductivity was compared.", "properties": {"density": {"bar": "met", "least_change_taken_as_resolved": "12%"}, "Young's modulus": {"bar": "missed, with an error in a change of 21% (23% among films), against a bar of 11% and 64% for predicting no change", "least_change_taken_as_resolved": "26%"}, "refractive index": {"bar": "missed, with an error in a change of 4.1% among films, against a bar of 3.5% and 19% for predicting no change", "least_change_taken_as_resolved": "7%"}, "dielectric constant κ": {"bar": "missed, with an error in a change of 37% (45% among films), against a bar of 15% and 90% for predicting no change", "least_change_taken_as_resolved": "45%"}, "Tauc gap": {"bar": "missed, with an error in a change of 23%, against a bar of 9% and 39% for predicting no change", "least_change_taken_as_resolved": "26%"}, "mean bond length": {"bar": "missed, with an error in a change of 2.7% among films, against a bar of 2% and 22% for predicting no change", "least_change_taken_as_resolved": "4%"}, "mean coordination number": {"bar": "missed, with an error in a change of 13% (15% among films), against a bar of 10% and 69% for predicting no change", "least_change_taken_as_resolved": "17%"}}}, "atoms_in_the_cell": {"Al": 16, "O": 60, "Si": 10, "Sr": 4, "Zr": 6}, "density_g_per_cm3": 3.422, "youngs_modulus_gpa": 101.175, "mean_coordination": 4.944, "mean_bond_length_angstrom": 1.961, "formation_energy_ev_per_atom": -3.233, "static_dielectric_constant": 9.388, "refractive_index": 1.697, "tauc_gap_ev": 5.672, "bulk_modulus_gpa": 82.903, "shear_modulus_gpa": 39.015, "electronic_dielectric_constant": 2.829, "hse06_gap_between_levels_at_gamma_ev": 5.231, "failures": [], "structure_from_the_learned_potential": {"cubic_cell_side_angstrom": 10.797, "positions_angstrom": {"Al": [[2.298, 1.47, 8.498], [0.75, 10.696, 5.433], [5.596, 10.334, 5.676], [6.111, 9.933, 10.529], [2.241, 4.388, 9.11], [4.896, 4.132, 4.73], [7.874, 5.826, 8.796], [8.345, 1.341, 10.433], [3.009, 2.775, 0.955], [9.807, 6.001, 3.668], [0.424, 7.897, 5.297], [3.168, 1.55, 3.961], [0.135, 0.238, 10.415], [10.179, 3.214, 8.561], [4.701, 9.031, 2.361], [2.177, 5.312, 1.4]], "O": [[3.132, 1.341, 2.167], [3.507, 3.204, 4.308], [8.173, 6.488, 10.441], [1.644, 3.667, 2.263], [2.386, 4.257, 0.019], [1.011, 9.833, 0.767], [5.87, 4.439, 3.361], [4.904, 10.247, 0.997], [10.293, 3.829, 0.934], [6.74, 4.501, 8.57], [1.37, 0.364, 7.192], [10.049, 4.514, 4.601], [3.871, 4.317, 8.543], [4.524, 0.903, 5.095], [9.558, 7.108, 5.162], [3.821, 7.095, 7.918], [1.714, 0.07, 9.467], [1.531, 5.913, 8.611], [8.046, 2.736, 4.856], [8.786, 5.75, 2.267], [5.206, 8.996, 9.399], [5.045, 9.1, 6.76], [1.234, 3.012, 8.556], [4.673, 3.326, 1.169], [6.145, 0.815, 6.914], [3.772, 1.75, 7.605], [7.764, 8.059, 3.203], [5.461, 3.293, 6.228], [1.726, 8.478, 8.481], [6.237, 6.942, 8.112], [2.96, 9.185, 2.275], [9.888, 0.524, 5.433], [4.297, 5.493, 5.637], [1.294, 6.772, 1.069], [10.229, 2.039, 2.85], [1.71, 1.019, 4.582], [6.39, 5.242, 1.015], [0.945, 1.642, 0.672], [7.477, 9.107, 0.568], [1.653, 6.963, 6.214], [3.329, 1.692, 10.303], [7.91, 5.167, 5.934], [9.675, 1.668, 9.301], [5.427, 7.632, 1.721], [9.357, 4.607, 9.347], [7.07, 7.6, 5.631], [0.187, 9.19, 6.601], [0.744, 9.256, 4.19], [9.352, 0.166, 0.504], [5.443, 9.214, 4.015], [9.621, 3.283, 6.915], [6.973, 0.479, 9.781], [0.631, 6.739, 3.654], [3.732, 5.506, 2.162], [7.366, 10.105, 5.197], [8.145, 10.63, 2.652], [7.675, 2.736, 0.373], [8.825, 6.876, 7.694], [9.784, 8.547, 1.583], [10.326, 9.853, 9.04]], "Si": [[8.726, 9.758, 1.441], [8.911, 3.879, 5.605], [6.992, 8.701, 4.418], [5.136, 8.161, 8.041], [8.324, 6.736, 6.171], [0.35, 2.741, 1.738], [4.923, 1.787, 6.504], [2.19, 7.111, 7.729], [0.856, 9.823, 8.05], [5.138, 4.673, 1.944]], "Sr": [[8.491, 0.095, 7.406], [1.833, 4.776, 4.832], [5.531, 2.695, 9.748], [10.541, 7.366, 9.953]], "Zr": [[2.847, 10.783, 0.7], [1.044, 8.421, 2.286], [8.514, 4.512, 0.533], [7.252, 7.126, 1.465], [8.869, 1.171, 3.961], [5.159, 5.227, 7.434]]}}, "structure_relaxed_by_dft": {"cubic_cell_side_angstrom": 10.765, "positions_angstrom": {"Al": [[2.293, 1.476, 8.467], [0.748, 10.662, 5.411], [5.587, 10.313, 5.656], [6.092, 9.908, 10.5], [2.236, 4.378, 9.092], [4.911, 4.137, 4.708], [7.83, 5.846, 8.77], [8.323, 1.341, 10.416], [2.997, 2.758, 0.948], [9.786, 5.974, 3.645], [0.427, 7.865, 5.276], [3.183, 1.546, 3.93], [0.124, 0.237, 10.382], [10.153, 3.213, 8.543], [4.681, 9.016, 2.368], [2.141, 5.281, 1.417]], "O": [[3.14, 1.332, 2.144], [3.528, 3.199, 4.283], [8.144, 6.493, 10.41], [1.63, 3.634, 2.28], [2.361, 4.234, 0.033], [1.012, 9.781, 0.738], [5.877, 4.465, 3.339], [4.898, 10.222, 1.005], [10.247, 3.784, 0.95], [6.731, 4.491, 8.545], [1.363, 0.383, 7.161], [10.014, 4.489, 4.586], [3.861, 4.312, 8.518], [4.538, 0.915, 5.063], [9.536, 7.084, 5.136], [3.821, 7.067, 7.893], [1.706, 0.066, 9.424], [1.525, 5.897, 8.592], [7.988, 2.726, 4.843], [8.755, 5.727, 2.253], [5.154, 8.987, 9.384], [5.028, 9.081, 6.742], [1.227, 3.014, 8.525], [4.662, 3.302, 1.17], [6.135, 0.817, 6.904], [3.75, 1.759, 7.557], [7.756, 8.045, 3.188], [5.467, 3.3, 6.21], [1.744, 8.463, 8.457], [6.241, 6.946, 8.109], [2.945, 9.162, 2.269], [9.861, 0.536, 5.425], [4.3, 5.493, 5.618], [1.262, 6.736, 1.063], [10.192, 1.972, 2.864], [1.739, 0.978, 4.548], [6.359, 5.226, 0.968], [0.948, 1.614, 0.682], [7.452, 9.062, 0.546], [1.658, 6.94, 6.191], [3.305, 1.696, 10.244], [7.878, 5.152, 5.921], [9.665, 1.667, 9.298], [5.4, 7.605, 1.744], [9.342, 4.61, 9.322], [7.047, 7.581, 5.615], [0.202, 9.163, 6.576], [0.718, 9.225, 4.165], [9.321, 0.16, 0.511], [5.427, 9.201, 4.016], [9.579, 3.257, 6.904], [6.961, 0.477, 9.747], [0.652, 6.696, 3.649], [3.709, 5.485, 2.148], [7.363, 10.087, 5.177], [8.053, 10.6, 2.622], [7.632, 2.724, 0.382], [8.813, 6.87, 7.672], [9.75, 8.523, 1.598], [10.289, 9.821, 9.01]], "Si": [[8.681, 9.722, 1.439], [8.875, 3.858, 5.591], [6.978, 8.68, 4.401], [5.117, 8.148, 8.027], [8.305, 6.719, 6.151], [0.337, 2.699, 1.759], [4.92, 1.795, 6.478], [2.189, 7.09, 7.709], [0.864, 9.806, 8.028], [5.122, 4.664, 1.923]], "Sr": [[8.483, 0.11, 7.4], [1.835, 4.743, 4.84], [5.52, 2.681, 9.715], [10.502, 7.341, 9.92]], "Zr": [[2.834, 10.736, 0.678], [1.033, 8.39, 2.274], [8.482, 4.498, 0.516], [7.221, 7.092, 1.462], [8.791, 1.139, 3.966], [5.157, 5.223, 7.414]]}}, "run_times": ["melt and quench on the learned potential PET-MAD-S 1.6 (with VASP's single points, to correct its pressure), 6 runs (96 to 104 atoms): 5,725 to 6,380 s each on 4 vCPUs (AMD EPYC).", "r²SCAN+rVV10 relaxation in VASP, 6 runs (96 to 104 atoms): 234 to 790 s each on 16 vCPUs (AMD EPYC, Intel Xeon).", "r²SCAN response to a field in VASP, 4 runs (96 to 103 atoms): 1,134 to 2,473 s each on 16 vCPUs (AMD EPYC, Intel Xeon).", "r²SCAN+rVV10 force constants in VASP, 4 runs (96 to 103 atoms): 555 to 855 s each on 16 vCPUs (AMD EPYC).", "r²SCAN+rVV10 elastic constants in VASP, 6 runs (96 to 104 atoms): 837 to 1,039 s each on 16 vCPUs (AMD EPYC, Intel Xeon).", "HSE06 levels in VASP, 4 runs (96 to 103 atoms): 161 to 220 s each on 16 vCPUs (AMD EPYC).", "r²SCAN optical spectrum in VASP, 4 runs (96 to 103 atoms): 470 to 959 s each on 16 vCPUs (AMD EPYC, Intel Xeon)."]}